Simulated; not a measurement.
{"property": "capture of carriers at a defect's level", "host": "silicon", "formula": "Si", "space_group": "Fd-3m", "defect": "Au on a site of Si next to Ga on a site of Si", "symbol": "Au_Si–Ga_Si", "level": "(0/-1)", "series": ["Capture at the levels of Au_Si–Ga_Si in silicon", "Capture at the (0/-1) level of Au_Si in silicon, alone and with a neighbouring defect", "Capture at the (0/-1) level of Ga_Si in silicon, alone and with a neighbouring defect"], "method": "Every value is calculated by DFT, and not measured, in our plane-wave PAW DFT code. Each is under its method's name: the screened hybrid HSE06; DD-r²SCAN, which is r²SCAN with a share of 1/ε∞ = 0.089 of unscreened exact exchange; the middle-range hybrid HISS; or plain r²SCAN, whose gap is too narrow. The cell has 216 sites, on r²SCAN's lattice, with a shifted 2×2×2 k-mesh and smooth cutoffs centred on 330 eV (HSE06 and HISS) and 420 eV (DD-r²SCAN and r²SCAN). Each charge's start came from a search of many sites, shapes and spins in r²SCAN and HSE06, on an earlier build. HSE06 relaxed those starts. To find two states that a downhill path joins, one charge's structure is then given the other charge and relaxed. Each method relaxed both states at those spins, and followed each along the line through the minima, with closed shells kept unpolarised. Lower electronic states were searched for at both minima's structures, and not at the other points. The points take a looser SCF tolerance than the default, which moved a test's energy by under 0.2 meV. Where the carrier leaves its orbital on the defect, the difference of the two curves is extended as a straight line. Levels have Kumagai and Oba's correction (Phys. Rev. B 89, 195205), and count from that method's own band edges. Cross-sections follow Alkauskas, Yan and Van de Walle (Phys. Rev. B 90, 075202), on each method's anharmonic curves. All take HSE06's electron–phonon coupling with the bands within 26 meV of the edge, uncorrected for the cell's charge, and a point charge's Sommerfeld factor at HSE06's harmonic mean mass. That analysis is by our own code. There is no spin–orbit coupling, dispersion term, vibrational entropy or narrowing of the gap by vibrations.", "lab_check": {"result": "This kind missed most of the marks that were set before it was compared with measurements. Only its levels passed. The figures are HSE06's, mostly for Si, Ge and GaN, and no gate oxide or silicon nitride was checked.", "levels": "Passed in HSE06 and DD-r²SCAN, and missed in the other two. 55 of 57 were found, and missed by 0.13 eV on average (10% of the gap), and by up to 0.67. DD-r²SCAN's missed by 0.13, HISS's by 0.18 and r²SCAN's by 0.28. Differences within a host missed by 0.14 eV, which is 90% of their mean size, though those over 0.2 eV had the right sign in 93% of pairs. The only three in oxides (Ga₂O₃ and ZnO) were all about 0.4 eV too shallow (34 to 71% of their depth). HSE06's gaps of GaN and AlN are 8% too narrow, and the other hybrids' 5 to 16% too wide. Oxides' gaps may be further off.", "relaxation_energies": "Missed. 20 were too large by 0.17 eV on average (53% of the measured mean), as an offset and not a factor, and the other hybrids' were larger still. In GaN about 0.07 eV of that comes from how the measured ones are defined. Changes within a host were good to 28%, and those over 0.1 eV had the right sign in 96% of pairs. Ten phonon energies were 37% too low, largely as they leave out the ions beyond the cell.", "light": "Missed. All 16 energies were too low, by 0.45 eV on average (17%; DD-r²SCAN's missed by 12% and HISS's by 11%) and by up to 1.3 in ZnO, though changes over 0.2 eV within a host all had the right sign. Ten widths in GaN were within 11% on average, but their order was unreliable.", "cross_sections": "Missed badly. 30 of 44 got a value. The 16 that release under three times their relaxation energy were off by a median factor of 10, and by up to 10⁵. The other 14 were off by a median factor of about 6,000, and by up to 10¹⁰ or more, nearly all too low, as were all 7 at attractive centres.", "barriers": "Missed. The cross-sections' own had a value for only 11, which missed by 0.02 eV on average, or as much as their size. Of the 16 classical barriers on the curves, 8 were under 0.1 eV, and the rest were 0.12 to 2.3 eV. So a high barrier or a small cross-section here doesn't show that the real capture is slow."}, "known_error": "A random sample, of 69 levels of 25 defects, was repeated in HSE06 in a cell about twice as large, at one k-point. In gaps over 2 eV the levels moved by 0.3% of the gap on average, the relaxation energies by 1.5% of their mean and the barriers by 5% of theirs. In narrower gaps those were 1.3%, 7% and 27%, the last mostly in a few cases. Cross-sections typically moved under twofold, but at worst by over 10⁵ (in Ge). By the later, fuller set of those repeats, about one in nine distances between the minima, and one in seven Huang–Rhys factors, moved by 10% or more. Searching 26 crossings in all coordinates changed their barriers by about 20% of their mean, and lowered 5 by over 0.1 eV. In a small cell, VASP's HSE06 repeated 172 sums of the two relaxation energies to 0.3% of their mean in the wider gaps, and to 0.5% in the narrower. In one more it ended in another electronic state, and was 55% higher. A barrier that rests on an extended curve is rough. Searching 61 defects again, with three times the random moves, found a lower state at 7 of their 183 stable charges (4%).", "definitions": "Q is the mass-weighted distance along the straight line from the higher charge's minimum (x = 0) to the lower's (x = 1). A charge's relaxation energy is its energy at the other's structure above its own minimum. Its phonon energy is from the cell's curvature along Q about that minimum, and its Huang–Rhys factor counts the phonons in its relaxation. A barrier on the curves is the least classical energy at which the two states meet, with the carrier at its band's edge. Tunnelling or a crossing off the line can make a real activation energy far lower, and a repulsive centre's field adds to it. Marcus's is (released − λ)²/4λ, for the mean relaxation energy λ, where the two are within twofold. A capture is inverted if it releases more than the final charge's relaxation energy. Light's energies are vertical ones, between the level and that band's edge. They're given where they lie in the gap and both charges keep the carrier on the defect, and don't show that it glows. A width is at half height, for a Gaussian. It takes one vibration along the line for all those in the cell, and so is narrower than they would give wherever soft and stiff ones both take part. A cross-section is for direct capture by many phonons alone, into one final structure, and is the coefficient over √(3kT/m), with the density-of-states mass. It leaves out capture through excited or hydrogen-like states, other vibrations, Auger capture and light, so a real one can be far larger. The carrier is taken to be in its band, though many oxides trap holes by themselves. A host's atom between the sites, with an empty site beside it, has sometimes just swung aside by about 1 Å, with its bonds whole. A small v is a vacancy.", "notes_with_values_in_HSE06_unless_they_name_another_method": ["Some of these results are doubtful; see the notes after them."], "band_gap_eV": {"HSE06": 1.14, "DD-r²SCAN": 1.15, "HISS": 1.42, "r²SCAN": 0.77}, "level_above_valence_band_eV": {"HSE06": 0.66, "DD-r²SCAN": 0.67, "HISS": 0.83, "r²SCAN": 0.5}, "distance_between_the_minima_u½Å": {"HSE06": 2.4, "DD-r²SCAN": 2.3, "HISS": 2.4, "r²SCAN": 2.18}, "longest_move_of_an_atom_Å": {"HSE06": 0.12, "DD-r²SCAN": 0.12, "HISS": 0.12, "r²SCAN": 0.11}, "states": [{"charge": 0, "net_spin_μB": 2, "structure_in_HSE06": "One Au lies on a 4-fold site of Si, with 3 Si at 2.42 Å and 1 Ga at 2.67 Å. One Ga lies on a 4-fold site of Si, with 3 Si at 2.39 Å and 1 Au at 2.67 Å. Those two atoms are 2.67 Å apart.", "relaxation_energy_eV": {"HSE06": 0.15, "DD-r²SCAN": 0.14, "HISS": 0.17, "r²SCAN": 0.12}, "phonon_energy_meV": {"HSE06": 15, "DD-r²SCAN": 15, "HISS": 16, "r²SCAN": 15}, "Huang_Rhys_factor": {"HSE06": 9.9, "DD-r²SCAN": 9.3, "HISS": 11.0, "r²SCAN": 8.1}}, {"charge": -1, "net_spin_μB": 1, "structure_in_HSE06": "One Au lies on a 4-fold site of Si, with 3 Si at 2.36 to 2.42 Å and 1 Ga at 2.66 Å. One Ga lies on a 4-fold site of Si, with 3 Si at 2.39 Å and 1 Au at 2.66 Å. Those two atoms are 2.66 Å apart.", "relaxation_energy_eV": {"HSE06": 0.14, "DD-r²SCAN": 0.14, "HISS": 0.16, "r²SCAN": 0.09}, "phonon_energy_meV": {"HSE06": 15, "DD-r²SCAN": 15, "HISS": 16, "r²SCAN": 15}, "Huang_Rhys_factor": {"HSE06": 9.9, "DD-r²SCAN": 9.3, "HISS": 11.0, "r²SCAN": 6.5}}], "electron_capture": {"reaction": "Au_Si–Ga_Si(0) + e⁻ → Au_Si–Ga_Si(-1)", "centre": "neutral", "energy_released_eV": {"HSE06": 0.48, "DD-r²SCAN": 0.48, "HISS": 0.59, "r²SCAN": 0.28}, "barrier_rests_on_an_extended_curve_in": "HSE06, DD-r²SCAN, HISS and r²SCAN", "barrier_on_the_curves_eV": {"DD-r²SCAN": 0.23, "HISS": 0.3}, "Marcus's_barrier_eV": {"HSE06": 0.19, "DD-r²SCAN": 0.21, "HISS": 0.26, "r²SCAN": 0.07}, "emitted_light_eV": {"HSE06": 0.33, "DD-r²SCAN": 0.34, "HISS": 0.43, "r²SCAN": 0.18}, "its_width_at_0_K_eV": {"HSE06": 0.1, "DD-r²SCAN": 0.1, "HISS": 0.12, "r²SCAN": 0.06}, "absorbed_light_that_frees_the_carrier_eV": {"HSE06": 0.63, "DD-r²SCAN": 0.62, "HISS": 0.76, "r²SCAN": 0.4}, "doubts_on_the_cross_section": "In HSE06 the capture releases over three times its relaxation energy, where one vibration gives far too little, and other routes usually take over. The coupling along the line is very weak, as it is where symmetry forbids it, so other vibrations, or a band just past the edge, may carry the capture.", "direct_multiphonon_cross_section_at_300_K_cm²": {"HSE06": 1.6e-19, "DD-r²SCAN": 9.3e-20, "HISS": 9.9e-21}, "its_range_among_the_hybrids_in_decades": 1.2, "in_HSE06": {"coupling_eV_per_u½Å": 0.001, "coupling_taken_at": "Au_Si–Ga_Si(-1)", "Sommerfeld_factor_at_300_K": 1.0, "coefficient_at_300_K_cm³_per_s": 3.4e-12, "cross_section_cm²": {"150 K": 3.4e-21, "450 K": 9.7e-19}, "its_activation_energy_near_300_K_eV": 0.13}}, "hole_capture": {"reaction": "Au_Si–Ga_Si(-1) + h⁺ → Au_Si–Ga_Si(0)", "centre": "attractive", "energy_released_eV": {"HSE06": 0.66, "DD-r²SCAN": 0.67, "HISS": 0.83, "r²SCAN": 0.5}, "barrier_rests_on_an_extended_curve_in": "HSE06, DD-r²SCAN, HISS and r²SCAN", "barrier_on_the_curves_eV": {"HSE06": 0.65, "DD-r²SCAN": 0.75, "HISS": 0.79, "r²SCAN": "0.3 to 0.5, by where the extension begins"}, "Marcus's_barrier_eV": {"HSE06": 0.45, "DD-r²SCAN": 0.5, "HISS": 0.65, "r²SCAN": 0.35}, "emitted_light_eV": {"HSE06": 0.51, "DD-r²SCAN": 0.53, "HISS": 0.66, "r²SCAN": 0.38}, "its_width_at_0_K_eV": {"HSE06": 0.11, "DD-r²SCAN": 0.11, "HISS": 0.12, "r²SCAN": 0.1}, "absorbed_light_that_frees_the_carrier_eV": {"HSE06": 0.81, "DD-r²SCAN": 0.81, "HISS": 0.99, "r²SCAN": 0.59}, "doubts_on_the_cross_section": "In HSE06 the capture releases over three times its relaxation energy, where one vibration gives far too little, and other routes usually take over. The coupling is that of one of several orbitals of nearly the same energy, so the carrier's own may differ. An attractive centre often captures much faster through its hydrogen-like states.", "direct_multiphonon_cross_section_at_300_K_cm²": {"HSE06": 2.7e-21, "DD-r²SCAN": 3e-22, "HISS": 3.1e-23}, "its_range_among_the_hybrids_in_decades": 1.9, "in_HSE06": {"coupling_eV_per_u½Å": 0.015, "coupling_taken_at": "Au_Si–Ga_Si(0)", "Sommerfeld_factor_at_300_K": 6.9, "coefficient_at_300_K_cm³_per_s": 4.3e-14, "cross_section_cm²": {"150 K": "under 1e-24", "450 K": 2.6e-19}, "its_activation_energy_near_300_K_eV": 0.31}}, "agreement_between_methods": {"the_level_lies": {"in the gap's upper half": "HSE06, DD-r²SCAN, HISS and r²SCAN"}, "the_lower_barrier_on_the_curves_is": {"the electron's": "HSE06, DD-r²SCAN and HISS"}, "the_electron's_capture_is": {"inverted": "HSE06, DD-r²SCAN, HISS and r²SCAN"}, "the_hole's_capture_is": {"inverted": "HSE06, DD-r²SCAN, HISS and r²SCAN"}, "range_of_λ_among_the_hybrids_as_percent_of_its_mean": 19}, "atoms_in_HSE06": {"orbital_that_takes_the_carrier": "By Löwdin's projections at x = 0.5 and one k-point, which can make like atoms differ, it has 27% on Si5 (mostly p), 21% on Si6 (mostly p) and 9% on Au1 (mostly d), and 11% on the half of the atoms that is furthest from the defect.", "bonds_and_near_distances_that_change_most_Å_from_0_to_-1": ["Si6–Au1 2.418 → 2.364", "Si5–Au1 2.418 → 2.365", "Si7–Si6 2.339 → 2.304", "Si8–Si5 2.339 → 2.304", "Si9–Si7 2.354 → 2.326", "Si10–Si8 2.354 → 2.326"], "columns": "atom | place at x = 0, in Å from the defect's middle | move to x = 1, in Å | moments at x = 0 and 1, in μB", "nearest_atoms": ["Au1 | -0.77 0.77 0.77 | -0.12 -0.01 -0.01 | 0.39 0.20", "Ga1 | 0.77 -0.77 -0.77 | -0.04 0.04 0.04 | 0.03 0.01", "Si1 | 2.07 0.76 -2.07 | -0.02 0.00 0.01 | 0.02 0.00", "Si2 | 2.07 -2.07 0.76 | -0.02 0.01 0.00 | 0.02 0.00", "Si3 | -0.76 -2.07 -2.07 | 0.00 0.01 0.01 | 0.02 0.02", "Si4 | 0.80 2.07 2.07 | -0.06 -0.05 -0.05 | 0.21 0.20", "Si5 | -2.07 2.07 -0.80 | 0.09 0.05 -0.04 | 0.21 0.06", "Si6 | -2.07 -0.80 2.07 | 0.09 -0.04 0.05 | 0.21 0.06", "Si7 | -0.66 -2.09 3.42 | 0.00 -0.06 0.06 | 0.04 0.00", "Si8 | -0.66 3.42 -2.09 | 0.00 0.06 -0.06 | 0.04 0.00", "Si9 | -2.03 -3.44 4.77 | 0.00 -0.04 0.04 | 0.03 0.00", "Si10 | -2.03 4.77 -3.44 | 0.00 0.04 -0.04 | 0.03 0.00"]}, "curves_in_HSE06": {"columns": "x | Q in u½Å | the cell's energy in eV above its own minimum, of Au_Si–Ga_Si(0) | of Au_Si–Ga_Si(-1). Brackets mark a point that the curve leaves out, as one charge's electrons are changing their state there or before it, and a dash one that wasn't obtained.", "points": ["-4.20 | -10.07 | 2.569 | –", "-3.02 | -7.24 | 1.383 | –", "-1.96 | -4.69 | 0.595 | –", "-0.96 | -2.29 | 0.143 | (0.260)", "0.00 | 0.00 | 0.000 | 0.145", "0.25 | 0.60 | 0.010 | 0.082", "0.50 | 1.20 | 0.038 | 0.037", "0.75 | 1.80 | 0.085 | 0.009", "1.00 | 2.40 | 0.149 | 0.000", "1.98 | 4.75 | 0.554 | 0.143", "3.01 | 7.21 | (1.186) | 0.605", "4.04 | 9.68 | – | 1.404", "5.12 | 12.26 | – | 2.598"]}, "host_crystal": {"primitive_cell_Å": ["0.0000 2.7221 -2.7221", "-2.7221 -2.7221 0.0000", "0.0000 2.7221 2.7221"], "supercell_matrix": [[-3, -6, -3], [-3, 0, 3], [-3, 0, -3]], "nearest_image_Å": 16.3, "means_over_directions_in_HSE06": {"optical_permittivity": 11.22, "static_permittivity": 11.2}, "masses_of_one_band_and_valley_in_HSE06": {"electron": {"density_of_states": 0.32, "harmonic_mean": 0.26}, "hole": {"density_of_states": 0.57, "harmonic_mean": 0.22}}}, "notes_on_the_results": {"notes_with_values_in_HSE06_unless_they_name_another_method": ["Au_Si–Ga_Si(0) has parallel spins that are shared among several atoms, which a hybrid's single determinant may favour too much.", "In the search for starts Au_Si–Ga_Si(0) had another spin within 0.1 eV, so its spin is undecided.", "In r²SCAN the range of the hole's barrier includes an extension from a point at which two orbitals seem to mix, which tends to be too high."]}, "run_times": ["HSE06 relaxation and search for lower electronic states in our DFT code, 3 runs (216 atoms): 37 to 75 s each on one H100.", "HSE06 in our DFT code: both charges' relaxations, the points of both curves, and the searches for lower electronic states (216 atoms): 335 s on one H100.", "HSE06 relaxation of the perfect supercell, and band edges in the primitive cell, in our DFT code (216 atoms): 14 s on one H100.", "HSE06 electron–phonon couplings with the band edges in our DFT code (216 atoms): 331 s on one H100.", "DD-r²SCAN in our DFT code: both charges' relaxations, the points of both curves, and the searches for lower electronic states (216 atoms): 727 s on one H100.", "DD-r²SCAN relaxation of the perfect supercell, and band edges in the primitive cell, in our DFT code (216 atoms): 18 s on one H100.", "HISS in our DFT code: both charges' relaxations, the points of both curves, and the searches for lower electronic states (216 atoms): 492 s on one H100.", "HISS relaxation of the perfect supercell, and band edges in the primitive cell, in our DFT code (216 atoms): 37 s on one H200.", "r²SCAN in our DFT code: both charges' relaxations, the points of both curves, and the searches for lower electronic states (216 atoms): 4,754 s on 32 vCPUs (AMD EPYC 9755).", "r²SCAN relaxation of the perfect supercell, and band edges in the primitive cell, in our DFT code (216 atoms): 38 s on 32 vCPUs (AMD EPYC)."]}